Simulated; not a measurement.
{"formula": "KCdAcCl6", "space_group": "P-31c", "property": "relaxed structure and formation energy", "method": {"name": "r²SCAN+rVV10", "program": "dft", "known_error": "On compounds with a large volume per atom in our tests, it missed measured formation enthalpies by 0.06 eV per atom and volumes by 1.7% on average."}, "notes": ["A learned potential took the relaxation's first steps, and DFT finished it. No distortion of lower symmetry was looked for, except any that an order of spins or orbitals brings, so the crystal may be unstable against one.", "The values with spin–orbit coupling rest on a further run, with no atom moved. All the others leave it out.", "The hull is built from a list of measured and predicted phases of these elements, in the same method. Most of those were relaxed by a learned potential and then loosely by DFT, which in a few left the potential's cell as it was.", "The formation energy is relative to bcc K, hcp Cd, fcc Ac and Cl₂ molecules.", "Our list of phases has no other structure of this formula, so none was compared.", "Actinium has no stable isotope, so this crystal is radioactive.", "The gap of a halide in r²SCAN+rVV10 is typically 25 to 35% too narrow, by our tests."], "structure": {"cell": {"a": 7.182, "c": 12.804}, "sites": [["K", "2b", 0, 0, 0], ["Cd", "2c", "1/3", "2/3", 0.25], ["Ac", "2d", "2/3", "1/3", 0.25], ["Cl", "12i", 0.027, 0.3749, 0.1304]], "relaxed_in": "r²SCAN+rVV10", "before_relaxation": {"source": "a calculated one from the Alexandria database", "space_group": "P-31c", "cell": {"a": 7.256, "c": 13.607}, "sites": [["K", "2b", 0, 0, 0], ["Cd", "2c", "1/3", "2/3", 0.25], ["Ac", "2d", "2/3", "1/3", 0.25], ["Cl", "12i", 0.0232, 0.3751, 0.1362]]}}, "values": {"formation_energy_eV_per_atom": -2.22, "energy_above_hull_meV_per_atom": 107, "cohesive_energy_eV_per_atom": 3.77, "band_gap_eV": 4.97, "gap_is_direct": false, "least_direct_gap_eV": 5.01, "density_g_per_cm3": 3.43, "volume_Å3_per_atom": 31.78, "magnetic_order": "none", "formation_energy_with_spin_orbit_eV_per_atom": -2.217, "band_gap_with_spin_orbit_eV": 4.96, "least_direct_gap_with_spin_orbit_eV": 5.0, "dimensions_of_bonding": 3, "is_polar": false, "nearest_neighbours_Å": {"Cd–Cl": 2.64, "Ac–Cl": 2.89, "K–Cl": 3.09}, "neighbours": {"K": "6 Cl at 3.09 Å [KCl₆ octahedron, angles 86 to 94°]", "Cd": "6 Cl at 2.64 Å [CdCl₆ octahedron]", "Ac": "6 Cl at 2.89 Å [AcCl₆ octahedron, angles 78 to 95°]", "Cl": "1 Cd at 2.64 Å, 1 Ac at 2.89 Å and 1 K at 3.09 Å"}, "lowest_mixture_of_other_formulas": [{"formula": "KCdCl3", "space_group": "Pnma", "share_of_atoms": 0.556, "formation_energy_eV_per_atom": -1.818, "structure_is_from": "the Materials Project"}, {"formula": "AcCl3", "space_group": "P6_3/m", "share_of_atoms": 0.444, "formation_energy_eV_per_atom": -2.962, "structure_is_from": "the Materials Project"}], "energy_above_that_mixture_meV_per_atom": 107}, "notes_on_the_results": {"notes": ["Through its 6 Cl, Cd shares edges with 3 Ac. Through its 6 Cl, Ac shares edges with 3 Cd. That count leaves out K.", "No moments survive from a start with parallel spins.", "The band gap is indirect, from a point near k = (0.67, −0.33, 0.45) to Γ. The least direct gap lies at Γ. Here k is in the reciprocal axes of the conventional cell."]}, "run_times": {"relaxation_and_ground_state": ["The learned potential PET-MAD, first guess at the structure, which DFT may not use (18 atoms): 12 s on 4 vCPUs (AMD EPYC).", "r²SCAN+rVV10 single point, 2 runs (18 atoms): 20 s (75 k-points) and 65 s (32 k-points, spin-polarised) on 16 vCPUs (Intel Xeon).", "r²SCAN+rVV10 single point (18 atoms, 12 k-points): 58 s on 4 vCPUs (Intel Xeon).", "r²SCAN+rVV10 relaxation, 2 runs (18 atoms, 32 k-points): 35 s (2 steps) and 77 s (7 steps) on 16 vCPUs (Intel Xeon).", "r²SCAN+rVV10 single point with band energies, 2 runs (18 atoms, 32 k-points): 18 s (bands at 21 k-points) and 30 s (bands at 25 k-points) on 16 vCPUs (Intel Xeon).", "r²SCAN+rVV10+SOC single point with band energies (18 atoms, 12 k-points, bands at 9 k-points): 85 s on 16 vCPUs (Intel Xeon).", "Together these used 93 vCPU-minutes."]}}